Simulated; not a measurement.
{"formula": "CaSnSeS", "space_group": "Pmm2", "property": "electronic permittivity and Born charges", "method": {"name": "HSE06 perturbation theory, with the ions held, on the structure from r²SCAN+rVV10", "program": "dft", "known_error": "In our tests of HSE06 on 19 crystals without moments, the electronic permittivity was typically 2% from the measured one, and at worst 35% too low."}, "notes": ["The structure's stability wasn't tested in HSE06.", "The remaining notes are on the crystal's structure and ground state.", "With spin–orbit coupling a gap in r²SCAN+rVV10 is usually too narrow, so it needn't be nearer the real one than the gap without."], "caution": "Some of these results are doubtful; see the notes after them.", "structure": {"cell": {"a": 4.124, "b": 5.866, "c": 4.182}, "sites": [["Ca", "1a", 0, 0, 0], ["Sn", "1d", 0.5, 0.5, 0.4677], ["Se", "1c", 0.5, 0, 0.497], ["S", "1b", 0, 0.5, 0.033]], "relaxed_in": "r²SCAN+rVV10", "starting_structure": "a calculated one from the Alexandria database"}, "values": {"electronic_permittivity": null, "refractive_index": null, "principal_refractive_indices": null, "birefringence": null, "reflectance_below_the_gap": null, "electronic_polarisability_Å3_per_formula_unit": null, "electronic_permittivity_tensor": null, "born_charges_e": null}, "ground_state": {"method": "r²SCAN+rVV10", "program": "dft", "energy_above_hull_meV_per_atom": 82, "magnetic_order": "none"}, "notes_on_the_results": {"notes": ["The field's first k-mesh was too coarse, so HSE06's response is from a finer one.", "The numbers that follow are only as calculated, and are too unsure to count as results. The response to a field didn't converge with the k-points of our usual mesh, nor with those of a finer one. The DFT code puts the error of ε∞ at 1.1.", "Electronic permittivity ε∞, with the ions held: 13.44 along a, 17.71 along b and 12.37 along c, with a mean of 14.51. Well below the gap and above the vibrations, the mean gives a refractive index of 3.809, and the birefringence is 0.690.", "Born charges in e, as means over directions: Ca +2.05 (principal values +1.72, +2.17 and +2.26), Sn +4.85 (principal values +3.70, +4.66 and +6.18), Se −3.33 (principal values −6.10, −1.96 and −1.91), S −3.57 (principal values −4.92, −4.00 and −1.79).", "Where the gap without exact exchange is narrow or closed, as it is here, HSE06's electronic permittivity can be far off.", "Spin–orbit coupling closes the gap in r²SCAN+rVV10, so these values, which leave it out, may be far off.", "The remaining notes are on the crystal's structure and ground state.", "In r²SCAN+rVV10, a gap as narrow as this crystal's is often half the real one, or less."]}, "run_times": {"this_property": ["HSE06 single point (4 atoms, 72 k-points): 14 s on 16 vCPUs (Intel Xeon).", "HSE06 DFPT permittivity and Born charges with their ground state (4 atoms, 72 k-points): 3.8 min on 16 vCPUs (Intel Xeon).", "HSE06 DFPT permittivity and Born charges with their ground state (4 atoms, 450 k-points, 2,240-point k-mesh for the field's response in a reduced basis, 3×3×3 k-mesh for the exact exchange in that response): 26 min on 32 vCPUs (Intel Xeon).", "Together these used 15 vCPU-hours."]}}